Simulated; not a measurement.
{"formula": "CdZnSi2P4", "space_group": "I-4", "property": "point defect", "of": {"defect": "Li on Cd's site"}, "method": {"name": "HSE06 supercell at one k-point, with the atoms held where r²SCAN left them after a search in PBEsol, and corrected for its size", "program": "VASP 6.6.1, with our DFT code for the band gap and the permittivities, and pydefect 0.10.1 for the correction", "known_error": "Only two deep acceptors' levels were checked, which were 0.06 and 0.13 eV deeper than measured."}, "notes": ["Charges from +1 to −1 were calculated, in a supercell of 48 atoms whose images lie 10.2 Å apart. There, at one mean-value k-point, away from Γ, VASP relaxed eight defect structures with PBEsol, and then, with r²SCAN, the best at each charge that the defect held. A relaxation stops, often at its first step in the second functional, once it is predicted to gain under 4 meV more in the first or 8 meV in the second, and that gain is counted. One that runs out of steps may have up to 50 meV left. The size correction (after Kumagai and Oba) uses a static permittivity of 11.6 to 11.8 by axis.", "Only the nearest neighbours are listed, so longer bonds may be left out.", "A shallow level's depth isn't the hybrid's own, since the model takes its mass and permittivity from the study in r²SCAN.", "The remaining notes are on the crystal's structure and ground state.", "The gap in r²SCAN is typically 20 to 30% too narrow, by our tests."], "caution": "Some of these results are doubtful; see the notes after them.", "structure": {"cell": {"a": 5.527, "c": 10.512}, "sites": [["Cd", "2a", 0, 0, 0], ["Zn", "2c", 0, 0.5, 0.25], ["Si", "2b", 0, 0, 0.5], ["Si", "2d", 0, 0.5, 0.75], ["P", "8g", 0.2183, 0.2385, 0.6304]], "relaxed_in": "r²SCAN", "starting_structure": "a calculated one from the Open Quantum Materials Database"}, "values": {"host_band_gap_eV": 2.13, "stable_charges": [0, -1], "transition_levels": [{"charges": "0/-1", "above_valence_band_eV": 0.04, "below_conduction_band_eV": 2.09, "kind": "shallow acceptor"}]}, "ground_state": {"method": "r²SCAN", "program": "our DFT code", "energy_above_hull_meV_per_atom": 14, "magnetic_order": "none"}, "notes_on_the_results": {"notes": ["VASP then ran HSE06 on two of the defect's structures and on the perfect cell, with the atoms held. Those are the states that were stable in r²SCAN or might become so, and the hybrid hasn't tested any other charge. The valence-band top is the perfect cell's highest level, moved by r²SCAN's step from its k-point to the true top, and the gap of 2.1 eV is HSE06's by our DFT code.", "As the Fermi level rises through the gap, the defect's charge goes from 0 to −1. (0/−1) is shallow: no deeper state of its hole was found, and a hydrogen-like model with a calculated band mass of 0.42 free-electron masses binds it by roughly 0.041 eV. No positive state was found to be stable in the gap.", "Counting from the valence-band top, the study from r²SCAN's energies, in the same gap, has (0/−1) shallow, about 0.041 eV from the valence-band top by a hydrogen-like model.", "At a charge of −1, it has 4 P at 2.43 Å, where Cd had 4 P at 2.53 Å.", "In HSE06 some of the charge is in a band at a charge of 0, so that state is left out.", "These further numbers aren't settled. A state at a charge of 0 isn't counted, since some of the charge is in a band. If it is counted, then by HSE06's own states, at 0 and −1, (0/−1) lies 0.11 eV above the valence-band top. The energy of so spread a hole depends on the cell. At its one k-point, the perfect crystal's highest filled level lies 0.23 eV below the valence-band top, and the hole gains up to 0.14 eV by exchange with itself."]}, "run_times": {"this_property": ["Our DFT code, r²SCAN single point (8 atoms, 4×4×4 k-mesh): 6 s on 4 vCPUs (AMD EPYC).", "Our DFT code, HSE06 single point with band energies (8 atoms, 4×4×4 k-mesh, bands at 1 k-point): 25 s on 16 vCPUs (AMD EPYC).", "Our DFT code, r²SCAN single point with band energies (8 atoms, 128 k-points, bands at 4 k-points): 14 s on 4 vCPUs (Intel Xeon).", "Our DFT code, r²SCAN DFPT Γ-point phonons, permittivity and Born charges with their ground state (8 atoms, 5×5×5 k-mesh, further k-points of its own for the field's response): 24 s on 16 vCPUs (AMD EPYC).", "pydefect, finite-size charge corrections, 9 runs: 2 to 3 s each on 4 vCPUs, summing to 21 s.", "Its runs, timed or not, include those on the perfect crystal, and the semilocal search for the defect's structures."]}}